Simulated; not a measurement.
{"formula": "Zr6RuBi2", "space_group": "P-62m", "property": "relaxed structure and formation energy", "method": {"name": "r²SCAN", "program": "dft", "known_error": "On compounds other than oxides and halides in our tests, it missed measured formation enthalpies by 0.06 eV per atom and volumes by 1.6% on average. Its competing phases and elements may have used one too. Put on one zero, their energies agreed within 0.13 meV per atom in nine of ten, but about one magnetic run in fifty ended in another state."}, "notes": ["A learned potential took the relaxation's first steps, and DFT finished it. No distortion of lower symmetry was looked for, except any that an order of spins or orbitals brings, so the crystal may be unstable against one.", "The values with spin–orbit coupling rest on a further run, with no atom moved. All the others leave it out. In our tests on four compounds of Pb, formation energies lay 0.12 eV per atom below measured enthalpies on average without the coupling, and 0.03 below with it.", "The hull is built from a list of measured and predicted phases of these elements, in the same method. Most of those were relaxed by a learned potential and then loosely by DFT, which in a few left the potential's cell as it was.", "In our tests the cohesive energies of 22 transition metals missed by 0.4 eV per atom on average, and a compound carries its elements' errors in proportion.", "Without spin–orbit coupling, which lowers free atoms of Tl, Pb, Bi and Po, the cohesive energy is too high.", "The states at the Fermi level are averaged over about 0.1 eV.", "A label such as Zr1 counts that element's sites, in the structure's order.", "The formation energy is relative to ω-Zr (lower in r²SCAN than its usual form), hcp Ru and rhombohedral Bi.", "Our list of phases has no other structure of this formula, so none was compared."], "values": {"formation_energy_eV_per_atom": -0.448, "energy_above_hull_meV_per_atom": 0, "cohesive_energy_eV_per_atom": 5.45, "band_gap_eV": 0.0, "states_at_fermi_level_per_eV_per_atom": 0.9, "unenhanced_sommerfeld_coefficient_mJ_per_K2_per_mol_of_atoms": 2.13, "density_g_per_cm3": 8.71, "volume_Å3_per_atom": 22.58, "magnetic_order": "none", "formation_energy_with_spin_orbit_eV_per_atom": -0.426, "band_gap_with_spin_orbit_eV": 0.0, "states_at_fermi_level_with_spin_orbit_per_eV_per_atom": 0.9, "dimensions_of_bonding": 3, "is_polar": false, "nearest_neighbours_Å": {"Zr–Ru": 2.67, "Zr–Bi": 3.06}, "neighbours": {"Zr1": "4 Bi at 3.06 Å, 1 Ru at 3.17 Å and 8 Zr (4 at 3.32, 2 at 3.42 and 2 at 3.68 Å)", "Zr2": "2 Ru at 2.67 Å (87° apart), 2 Bi at 3.09 Å and 10 Zr at 3.32 to 3.68 Å", "Ru": "9 Zr (6 at 2.67 and 3 at 3.17 Å)", "Bi": "9 Zr (6 at 3.06 and 3 at 3.09 Å)"}, "shortest_distances_of_other_pairs_Å": {"Ru–Ru": 3.68, "Bi–Bi": 3.68}, "lowest_mixture_of_other_formulas": [{"formula": "Zr3Bi", "space_group": "I-4", "share_of_atoms": 0.444, "formation_energy_eV_per_atom": -0.324, "structure_is_from": "the Materials Project"}, {"formula": "Zr2Bi", "space_group": "I4/mmm", "share_of_atoms": 0.333, "formation_energy_eV_per_atom": -0.416, "structure_is_by_analogy": true}, {"formula": "ZrRu", "space_group": "Pm-3m", "share_of_atoms": 0.222, "formation_energy_eV_per_atom": -0.72, "structure_is_from": "the Materials Project"}], "energy_above_that_mixture_meV_per_atom": -5}, "structure": {"cell": {"a": 7.986, "c": 3.68}, "sites": [["Zr", "3f", 0.3968, 0, 0], ["Zr", "3g", 0.7575, 0, 0.5], ["Ru", "1a", 0, 0, 0], ["Bi", "2d", "1/3", "2/3", 0.5]], "relaxed_in": "r²SCAN", "before_relaxation": {"source": "a calculated one, made by putting other elements into a structure from the Materials Project or the Crystallography Open Database and relaxing it with the learned potential PET-OMat", "space_group": "P-62m", "cell": {"a": 7.998, "c": 3.687}, "sites": [["Zr", "3f", 0.3933, 0, 0], ["Zr", "3g", 0.7568, 0, 0.5], ["Ru", "1a", 0, 0, 0], ["Bi", "2d", "1/3", "2/3", 0.5]]}}, "notes_on_the_results": {"notes": ["The relaxed crystal is itself among the listed phases, one built by analogy with a form of Zr₆FeBi₂.", "No lower state came from starting with parallel or opposed spins."]}, "run_times": {"relaxation_and_ground_state": ["The learned potential PET-MAD, first guess at the structure, which DFT may not use (9 atoms): 13 s on 4 vCPUs (AMD EPYC).", "r²SCAN single point, 15 runs (9 atoms): from 17 s (250 k-points, light settings) to 50 s (250 k-points, spin-polarised, light settings) on 4 vCPUs (AMD EPYC), summing to 8.6 min.", "r²SCAN single point, 3 runs (spin-polarised, light settings): from 22 s (9 atoms, 250 k-points) to 51 s (18 atoms, 180 k-points) on 16 vCPUs (AMD EPYC), summing to 98 s.", "r²SCAN relaxation (9 atoms, 250 k-points, 5 steps): 31 s on 4 vCPUs (AMD EPYC).", "r²SCAN single point with band energies (9 atoms, 275 k-points, bands at 132 k-points): 15 s on 16 vCPUs (AMD EPYC).", "r²SCAN single point with density of states (9 atoms, 128 k-points, 1,024-point k-mesh for the density of states): 27 s on 4 vCPUs (AMD EPYC).", "r²SCAN+SOC single point with density of states (9 atoms, 128 k-points, 1,024-point k-mesh for the density of states): 40 s on 16 vCPUs (AMD EPYC).", "Together these used 80 vCPU-minutes."]}}